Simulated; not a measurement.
{"formula": "C14H6CoKN2O8", "space_group": "I4_1/a", "property": "refractive index and optical absorption", "method": {"name": "r²SCAN+rVV10 by independent particles, moved to HSE06's gap, without excitons, local fields, phonons or spin–orbit coupling", "program": "dft"}, "notes": ["Local fields would lower the index and the absorption most for light polarised perpendicular to its layers. In our tests on four layered semiconductors, that index less the one within the layers was 0.2 to 0.6 too high, so a large birefringence may be half the real one, and a small one many times too small or of the wrong sign.", "The onsets share the error of HSE06's gap. In our tests on eight compounds of Cr, Fe, Co or Ni without moments, HSE06's gap was always wider than the measured one, by 0.5 to 2.3 eV, about as much as it lay above plain r²SCAN's.", "The remaining notes are on the crystal's structure and ground state.", "The gap in r²SCAN+rVV10 is typically 20 to 30% too narrow, by our tests."], "caution": "Some of these results are doubtful; see the notes after them.", "structure": {"origin_choice": 2, "cell": {"a": 6.816, "c": 28.42}, "sites": [["K", "4a", 0, 0.25, 0.125], ["Co", "4b", 0, 0.25, 0.625], ["C", "8e", 0, 0.25, 0.4655], ["C", "16f", 0.0648, 0.0907, 0.7114], ["C", "16f", 0.0659, 0.0844, 0.7602], ["C", "16f", 0.1399, 0.4431, 0.3233], ["O", "16f", 0.041, 0.029, 0.9392], ["O", "16f", 0.1198, -0.0031, 0.633], ["N", "8e", 0, 0.25, 0.5606], ["H", "8e", 0, 0.25, 0.4273], ["H", "16f", 0.1208, 0.4546, 0.2222]], "relaxed_in": "r²SCAN+rVV10", "starting_structure": "a measured one from the Crystallography Open Database"}, "values": {"refractive_index_at_long_wavelengths": 1.82, "electronic_permittivity": 3.3, "refractive_index_at_589_nm": 1.86, "refractive_index_at_589_nm_by_polarisation": {"across c": 1.8, "along c": 1.97}, "birefringence_at_long_wavelengths": 0.153, "birefringence_at_589_nm": 0.167, "abbe_number": 26, "onset_of_direct_absorption_at_1_per_μm_eV": 4.63, "onset_above_band_gap_eV": 0.07, "onset_of_direct_absorption_at_10_per_μm_eV": 4.8, "direct_absorption_at_589_nm_per_μm": 0, "efficiency_of_an_ideal_solar_cell_0.5_μm_thick_by_direct_absorption_percent": 0.0}, "ground_state": {"method": "r²SCAN+rVV10", "program": "dft", "energy_above_hull_meV_per_atom": 175, "magnetic_order": "none"}, "notes_on_the_results": {"notes": ["The shift to HSE06's gap, of 1.89 eV, is probably set by d or f levels. It would then be false for the other transitions, and this spectrum far from the real one.", "Every transition is moved up by 1.89 eV, which makes the least direct gap 4.57 eV, as in HSE06. That is also its band gap, to within 0.02 eV.", "The transition across r²SCAN+rVV10's least direct gap, at Γ, is forbidden or nearly so: its Kane energy 2|p|²/m is under 0.01 eV. The first transition at that point whose mean Kane energy is 1 eV or more lies 1.43 eV higher.", "The polarisations' onsets lie close together: their spread, from where one reaches 1 per μm to where all do, is 0.02 eV.", "Up to 12 eV, the mean ε₂, smoothed by 0.1 eV, has 6 peaks, of which the lowest in energy and the most prominent are 2.9 at 5.4 eV, 5.1 at 6.1 eV, 4.8 at 6.5 eV and 1.4 at 10.5 eV.", "If this gap lies between the filled and the empty d levels of Co, HSE06 may overstate it, since in pyrite it sets such levels over 1 eV farther apart than GW does (Zhang and Jiang, 2021, Front. Chem. 9, 747972). The onsets would then be too high, and the index too low."], "on_the_method": {"known_error": "In our test on pyrite, in which so large a shift was set by d levels, this method put the edge of absorption over 1 eV too high."}}, "run_times": {"this_property": ["HSE06 single point with band energies (64 atoms, 25 k-points, bands at 4 k-points): 48 s on 32 vCPUs (AMD EPYC).", "r²SCAN+rVV10 single point with independent-particle optics (64 atoms, 25 k-points, 314 bands, k·p interpolation between the k-points): 52 s on 16 vCPUs (AMD EPYC).", "r²SCAN+rVV10 single point with independent-particle optics (64 atoms, 25 k-points, 1 k-point for the optics, 101 empty bands): 36 s on 16 vCPUs (AMD EPYC).", "Together these used 49 vCPU-minutes."]}}